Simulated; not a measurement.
{"formula": "Si3C", "space_group": "P-4m2", "property": "barrier to an atom's migration", "of": {"atom": "Si", "mechanism": "vacancy", "path": "the easiest"}, "method": {"name": "r²SCAN in a supercell, on paths from nudged elastic bands in the learned potential PET-MAD", "program": "The DFT code, with UPET 0.3.1 and ASE 3.30 for the paths"}, "notes": ["The barrier is the least energy, above the lowest form of one isolated vacancy, at which the hops that were found join into an endless path. The energy to make the vacancy, its binding to other defects, and zero-point motion are left out.", "The supercell has 64 atoms and repeats every 10.0 Å, with the crystal's lattice held. The vacancy is neutral, since the crystal is a metal.", "The potential's own values come from structures that the learned potential PET-MAD relaxed and DFT didn't. The potential was trained on r²SCAN.", "Within one search, any second potential only recalculates the energies, with no atom moved, and its figures aren't given here.", "An element's sites are numbered in the order in which the structure lists them.", "Fixed settings of the search for hops, unless a run says otherwise: BFGS relaxes the defect's forms to 0.015 eV/Å or for 150 steps, whichever comes first. A band starts with 5 to 9 images between its ends, and has springs of 1 eV/Å² and the improved tangent. FIRE moves it to 0.3 eV/Å or for 25 steps, and then, with its top image climbing and looser limits for the others, to 0.04 eV/Å or for 80 steps. A band that passes a resting place is split there. A top image that hasn't settled is then moved on its own, by BFGS. A hop is given up if its ends relax to other places, if over 0.12 eV/Å is left on its top image, or if an atom jumps over 2.2 Å between images. In a larger cell BFGS relaxes each form and saddle to 0.01 eV/Å or for 110 steps, with a saddle kept from moving along its band. Any band still running 120 minutes into the search is stopped, and so is any relaxation at 180 minutes.", "Fixed settings of DFT's correction of a hop: it takes up to 10 quasi-Newton steps, which start from the potential's force constants and move no atom over 0.2 Å. They end once the next is predicted to change the energy by under 0.02 eV, or 0.06 after the last that is allowed, and that change is added. A saddle whose first forces reach 0.15 eV/Å (rms) is also tested by a step off it, if any step is left."], "caution": "Some of these results are doubtful; see the notes after them.", "values": {"barrier_eV": 1.75, "path_crosses_the_crystal": "in the ab plane", "hops_calculated_in_DFT": [{"between": "Si1 and Si2", "length_Å": 2.27, "direction": "in the bc plane", "saddle_above_the_lowest_form_eV": 1.75}], "neighbours_of_the_moving_atom": {"at_the_limiting_saddle": "1 C at 2.61 Å and 3 Si at 2.38 to 2.47 Å", "nearest_other_atom_there": "Si at 2.80 Å", "nearest_C_there_had_they_not_moved": "2.56 Å", "nearest_C_when_it_is_on_its_lattice_site": "2 at 1.99 Å"}, "by_the_learned_potential_alone": {"barrier_without_size_correction_eV": null, "energies_along_the_limiting_hop_without_size_correction_eV": [0.0, 0.08, 0.53, 0.97, 1.38, 1.05, 0.82], "limiting_hop_bows_by_Å": 0.5}}, "structure": {"cell": {"a": 3.429, "c": 5}, "sites": [["Si", "1a", 0, 0, 0], ["Si", "2g", 0, 0.5, 0.297], ["C", "1c", 0.5, 0.5, 0.5]], "relaxed_in": "r²SCAN", "starting_structure": "an ordered model of a disordered alloy, made by putting other elements into a structure from the Materials Project or the Crystallography Open Database and relaxing it with the learned potential PET-OMat"}, "ground_state": {"method": "r²SCAN", "program": "dft", "energy_above_hull_meV_per_atom": 412, "magnetic_order": "none"}, "notes_on_the_results": {"notes": ["As the potential relaxes it in this supercell, without DFT, the vacancy is lowest at Si1. It is 0.82 eV higher at Si2.", "The barrier isn't corrected for the strain between the defect and its periodic copies, which is often worth 0.1 eV. The potential's correction, from a cell of 256 atoms (17.0 Å), wasn't applied, since its energies, on structures that it relaxed and DFT didn't, shift there against each other by up to 0.22 eV, which is more than strain would explain, so the cell's size may matter more than usual.", "On the potential's vacancy and saddle, r²SCAN found forces of 0.15 eV/Å (rms). Relaxing them in r²SCAN moved atoms by up to 0.07 Å. That took 1 step for the vacancy and 1 step for the saddle.", "Joining hops into one network in all three directions takes 3.04 eV, by a calculation that rests partly on structures which only the potential relaxed.", "The potential's own barrier has no value, since the vacancy's forms shift against each other by 0.22 eV between supercells of 64 and 256 atoms. Taken as they stand, its energies give 1.38 eV in this supercell.", "The search follows a limited number of forms and hops, and can miss a lower path. Of 7 candidate hops, 5 were followed to a saddle."]}, "run_times": {"this_property": ["The learned potential PET-MAD, relaxations and nudged elastic bands for a vacancy's hops (63 atoms, at least 5 paths, minima and saddles relaxed again with 255 atoms): 6.4 min on 16 vCPUs (AMD EPYC).", "The learned potential PET-MAD, finite-difference Hessian to precondition DFT's steps, 2 runs (63 atoms): 36 to 37 s each on 4 vCPUs (Intel Xeon).", "r²SCAN single point, 4 runs (63 atoms, 4×4×4 k-mesh): 21 to 52 s each on 16 vCPUs (AMD EPYC), summing to 2.4 min.", "Together these used 2.4 vCPU-hours."]}}